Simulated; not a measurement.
{"formula": "BaOs(PO4)2", "space_group": "C2/m", "property": "relaxed structure and formation energy", "method": {"name": "r²SCAN", "program": "dft", "known_error": "On oxides and halides in our tests, it missed measured formation enthalpies by 0.07 eV per atom and volumes by 1% on average. Its competing phases and elements may have used any of our builds. Put on one zero, their energies agreed within 0.13 meV per atom in nine of ten, but about one magnetic run in fifty ended in another state."}, "notes": ["A learned potential took the relaxation's first steps, and DFT finished it. No distortion of lower symmetry was looked for, except any that an order of spins or orbitals brings, so the crystal may be unstable against one.", "The values with spin–orbit coupling rest on a further run, with no atom moved and the spins started along c. All the others leave it out.", "The hull is built from a list of measured and predicted phases of these elements, in the same method. Most of those were relaxed by a learned potential and then loosely by DFT, which in a few left the potential's cell as it was.", "In our tests the cohesive energies of 22 transition metals missed by 0.4 eV per atom on average, and a compound carries its elements' errors in proportion.", "A label such as O1 counts that element's sites, in the structure's order.", "The formation energy is relative to bcc Ba, hcp Os, black P (measured enthalpies usually start from red P or else from white P, which lies higher) and O₂ molecules.", "Our list of phases has no other structure of this formula, so none was compared.", "Its gap is called direct or indirect in the zone of the magnetic cell, which is twice as large as the crystal's primitive cell and folds its bands.", "With spin–orbit coupling a gap in r²SCAN is usually too narrow, so it needn't be nearer the real one than the gap without.", "The magnetic orders were compared without spin–orbit coupling, which is strong on Os, and can change which is lowest.", "r²SCAN can choose the wrong magnetic order, or give one to a crystal that really has none."], "caution": "Some of these results are doubtful; see the notes after them.", "structure": {"cell": {"a": 8.129, "b": 5.242, "c": 7.807, "beta": 95.17}, "sites": [["Ba", "2a", 0, 0, 0], ["Os", "2c", 0, 0, 0.5], ["P", "4i", 0.3714, 0, 0.7026], ["O", "4i", 0.2404, 0, 0.5483], ["O", "4i", 0.3118, 0, 0.8804], ["O", "8j", 0.0188, 0.2585, 0.3122]], "relaxed_in": "r²SCAN", "before_relaxation": {"source": "a calculated one, made by putting other elements into a structure from the Materials Project or the Crystallography Open Database and relaxing it with the learned potential PET-OMat", "space_group": "C2/m", "cell": {"a": 8.314, "b": 5.278, "c": 7.928, "beta": 94.35}, "sites": [["Ba", "2a", 0, 0, 0], ["Os", "2c", 0, 0, 0.5], ["P", "4i", 0.3666, 0, 0.7055], ["O", "4i", 0.2346, 0, 0.5571], ["O", "4i", 0.3117, 0, 0.8846], ["O", "8j", 0.0261, 0.2574, 0.3129]]}}, "values": {"formation_energy_eV_per_atom": -2.311, "energy_above_hull_meV_per_atom": 4, "cohesive_energy_eV_per_atom": 5.62, "band_gap_eV": 0.76, "gap_is_direct": false, "least_direct_gap_eV": 0.78, "density_g_per_cm3": 5.19, "volume_Å3_per_atom": 13.81, "magnetic_order": "antiferromagnetic", "kind_of_order_is_decided_in_this_method": true, "net_moment_μB_per_formula_unit": 0.0, "formation_energy_with_spin_orbit_eV_per_atom": -2.315, "band_gap_with_spin_orbit_eV": 0.64, "dimensions_of_bonding": 3, "is_polar": false, "nearest_neighbours_Å": {"P–O": 1.51, "Os–O": 1.96, "Ba–O": 2.78}, "neighbours": {"Ba": "10 O (6 at 2.78 and 4 at 3.13 Å)", "Os": "6 O (2 at 1.96 and 4 at 2.01 Å) [OsO₆ octahedron, angles 85 to 95°]", "P": "4 O (1 at 1.51, 1 at 1.53 and 2 at 1.56 Å)", "O1": "1 P at 1.53 Å and 1 Os at 1.96 Å (P–O–Os 140°)", "O2": "1 P at 1.51 Å and 3 Ba (1 at 2.78 and 2 at 3.13 Å)", "O3": "1 P at 1.56 Å, 1 Os at 2.01 Å (P–O–Os 133°) and 1 Ba at 2.78 Å"}, "shortest_distances_of_other_pairs_Å": {"Ba–Os": 3.9}, "lowest_mixture_of_other_formulas": [{"formula": "BaP2O6", "space_group": "P2_1/c", "share_of_atoms": 0.75, "formation_energy_eV_per_atom": -2.737, "structure_is_from": "the Materials Project"}, {"formula": "OsO2", "space_group": "P4_2/mnm", "share_of_atoms": 0.25, "formation_energy_eV_per_atom": -1.048, "structure_is_from": "the Materials Project"}], "energy_above_that_mixture_meV_per_atom": 4}, "notes_on_the_results": {"notes": ["Through its 10 O, Ba shares edges with 6 Ba, 2 Os and 4 P, and corners with 2 P. Through its 6 O, Os shares edges with 2 Ba, and corners with 6 P. Through its 4 O, P shares edges with 2 Ba, and corners with 1 Ba and 3 Os.", "Without a U, the gap in r²SCAN of a compound with moments on an open d shell can be several times too narrow.", "By the formula's charges, its Os has four 5d electrons, and in an octahedron spin–orbit coupling usually leaves such an ion with no moment (J = 0). So the real crystal may well have no moments on Os, and no order of them. In our tests K₂OsBr₆ and Ba₂YIrO₆ kept their moments even with the coupling, though both are really non-magnetic (Warzanowski et al., doi:10.1103/PhysRevB.108.125120, 2023; and Hammerath et al., arXiv:1707.06027, 2017)."]}, "run_times": {"relaxation_and_ground_state": ["The learned potential PET-MAD, first guess at the structure, which DFT may not use (12 atoms): 15 s on 4 vCPUs (AMD EPYC).", "r²SCAN single point, 6 runs (12 atoms): from 9 s (75 k-points, light settings) to 24 s (128 k-points, spin-polarised, light settings) on 4 vCPUs (Intel Xeon), summing to 94 s.", "r²SCAN single point, 7 runs (spin-polarised): from 6 s (24 atoms, 36 k-points, light settings) to 21 s (24 atoms, 64 k-points, light settings) on 16 vCPUs, summing to 97 s.", "r²SCAN relaxation, 2 runs (spin-polarised): 19 s (12 atoms, 108 k-points, 8 steps) and 66 s (24 atoms, 128 k-points, 6 steps) on 16 vCPUs (Intel Xeon).", "r²SCAN single point with band energies, 3 runs (24 atoms, spin-polarised): from 17 s (40 k-points, bands at 12 k-points) to 82 s (128 k-points, bands at 208 k-points) on 16 vCPUs (Intel Xeon), summing to 2.2 min.", "r²SCAN+SOC single point with band energies, 2 runs (24 atoms, 40 k-points): 55 s (bands at 12 k-points) and 93 s (with a search for the band edges over many further k-points) on 16 vCPUs (Intel Xeon).", "Together these used 2.2 vCPU-hours."]}}